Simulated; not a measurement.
{"formula": "CaPt4Sb2", "space_group": "P4_2/mnm", "property": "electric field gradients and quadrupole couplings", "method": {"name": "r²SCAN", "program": "dft", "known_error": "These runs use's own PAW data, which differ from the ground state's."}, "notes": ["The gradients are for atoms at rest. Vzz is the tensor's principal value of largest size. A coupling is the size of eQVzz/h, for the isotope's tabulated quadrupole moment Q (Stone, IAEA, INDC(NDS)-0833, 2021).", "Spin–orbit coupling is left out, which can move the gradients at and beside Pt and Sb. In our tests it moved some heavy elements' by next to nothing, and Bi's in Bi₂Se₃ by over half.", "We haven't compared a gradient at Pt with measurement, so the known error doesn't cover it."], "caution": "Some of these results are doubtful; see the notes after them.", "values": {"sites": {"Ca": {"Vzz_1e21_V_per_m2": -1.01, "asymmetry": 0.53, "isotope": "43Ca", "quadrupole_coupling_size_MHz": 0.999, "highest_NQR_line_MHz": 0.208}, "Pt": {"Vzz_1e21_V_per_m2": -3.63, "asymmetry": 0.71, "Vzz_axis": "at right angles to c"}, "Sb": {"Vzz_1e21_V_per_m2": 3.71, "asymmetry": 0.04, "isotope": "121Sb", "quadrupole_coupling_size_MHz": 48.7, "highest_NQR_line_MHz": 14.6}}}, "structure": {"cell": {"a": 8.133, "c": 4.155}, "sites": [["Ca", "2a", 0, 0, 0], ["Pt", "8i", 0.1635, 0.5822, 0], ["Sb", "4f", 0.2787, 0.2787, 0]], "relaxed_in": "r²SCAN", "starting_structure": "a guess, made by putting other elements into a known structure and scaling its cell"}, "ground_state": {"method": "r²SCAN", "program": "dft", "energy_above_hull_meV_per_atom": 130, "magnetic_order": "none"}, "notes_on_the_results": {"notes": ["At Pt, a coarser mesh of k-points changes the gradient by 6%.", "By Löwdin's projections in the DFT code, Pt's d orbitals hold 9.12 electrons, and dxy + dx²−y² − (dxz + dyz)/2 − dz² is 0.00, with z along the axis of Vzz. These counts move charge from anions to cations, so they compare only between sites with like neighbours, and to about 0.03 electron. A positive imbalance makes Vzz more positive, but uneven p orbitals, which aren't counted, often outweigh it.", "The gradient at Pt is what is left of large parts that cancel.", "At Ca and Sb, a coarser mesh of k-points may change the gradient by up to a quarter, or by 0.04 × 10²¹ V/m² where it is small."]}, "run_times": {"this_property": ["r²SCAN single point with electric field gradients (14 atoms, 704 k-points): 2.0 min on 4 vCPUs (Intel Xeon).", "r²SCAN single point with electric field gradients on a coarser k-mesh as a check (14 atoms, 350 k-points): 38 s on 4 vCPUs (Intel Xeon).", "r²SCAN single point (14 atoms, 350 k-points): 72 s on 4 vCPUs (Intel Xeon).", "Together these used 15 vCPU-minutes."]}}